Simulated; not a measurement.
{"formula": "Y2(CN2)3", "space_group": "R-3c", "property": "point defect", "of": {"defect": "La on Y's site"}, "method": {"name": "HSE06 supercell at one k-point, with the atoms held where r²SCAN left them after a search in PBEsol, and corrected for its size", "program": "VASP 6.6.1, with our DFT code for the band gap and the permittivities, and pydefect 0.10.1 for the correction"}, "notes": ["Charges from +2 to −2 were calculated, in a supercell of 66 atoms whose images lie 10.6 Å apart. There, at one mean-value k-point, away from Γ, VASP relaxed 15 defect structures with PBEsol, and then, with r²SCAN, the best at each charge that the defect held. A relaxation stops, often at its first step in the second functional, once it is predicted to gain under 4 meV more in the first or 8 meV in the second, and that gain is counted. One that runs out of steps may have up to 50 meV left. The size correction (after Kumagai and Oba) uses a static permittivity of 6.0 to 12.7 by axis.", "VASP then ran HSE06 on four of the defect's structures and on the perfect cell, with the atoms held. Those are the states that were stable in r²SCAN or might become so, with any other spin that lay lowest in PBEsol but that neither of the two could hold, and the hybrid hasn't tested any other charge. The valence-band top is the perfect cell's highest level, moved by r²SCAN's step from its k-point to the true top, and the gap of 5.2 eV is HSE06's by our DFT code.", "An electron that might trap itself beside it wasn't sought.", "The remaining notes are on the crystal's structure and ground state.", "The gap in r²SCAN is typically 20 to 30% too narrow, by our tests."], "caution": "Some of these results are doubtful; see the notes after them.", "values": {"stable_charges": null, "transition_levels": null}, "structure": {"cell": {"a": 6.451, "c": 29.738}, "sites": [["Y", "12c", 0, 0, 0.1635], ["C", "18e", 0.2926, 0, 0.25], ["N", "36f", 0.0065, 0.4143, 0.9553]], "relaxed_in": "r²SCAN", "starting_structure": "a calculated one from the Materials Project"}, "ground_state": {"method": "r²SCAN", "program": "our DFT code", "energy_above_hull_meV_per_atom": 7, "magnetic_order": "none"}, "notes_on_the_results": {"notes": ["Its levels in HSE06 aren't settled, since the study in r²SCAN, with self-interaction taken out, traps a hole on it, and the hybrid binds it less than that study does, and by under 0.6 eV if at all, on a structure from that study.", "Counting from the valence-band top, the study from r²SCAN's energies, in the same gap, has (+1/0) at 0.53 eV; (0/−2) at 4.63 eV. That study's energy at a charge of +1 isn't plain r²SCAN's, whose self-interaction tends to spread a carrier. The trapped hole's energy is taken from its orbital, as calculated in the same structure without that carrier. Not all of that study's levels are settled.", "These further numbers aren't settled. By HSE06's own states, at +1, 0, −1 and −2, (+1/0) lies 0.06 eV inside the valence band, and (0/−2) lies 0.46 eV below the conduction-band bottom.", "The remaining notes are on the crystal's structure and ground state.", "The crystal lies 7 meV per atom above another structure of this formula, one built by analogy with a form of Tm₂C₃N₆, in space group C2/m."], "on_the_method": {"known_error": "This sort of defect wasn't checked systematically, but donors' levels deeper than 0.1 eV were 0.3 eV from measured ones on average, and anion vacancies' 0.5 eV."}}, "run_times": {"this_property": ["Our DFT code, r²SCAN single point (22 atoms, 36 k-points): 7 s on 4 vCPUs (AMD EPYC).", "Our DFT code, HSE06 single point with band energies (22 atoms, 25 k-points, bands at 4 k-points): 77 s on 16 vCPUs (AMD EPYC).", "Our DFT code, r²SCAN single point with band energies (22 atoms, 64 k-points, bands at 4 k-points): 10 s on 4 vCPUs (AMD EPYC).", "Our DFT code, r²SCAN DFPT Γ-point phonons, permittivity and Born charges with their ground state (22 atoms, 36 k-points, further k-points of its own for the field's response): 47 s on 16 vCPUs (Intel Xeon).", "pydefect, finite-size charge corrections, 21 runs: 2 to 4 s each on 4 vCPUs, summing to 52 s.", "Its runs, timed or not, include those on the perfect crystal, and the semilocal search for the defect's structures."]}}